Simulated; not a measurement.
{"formula": "CaAcPTe", "space_group": "R3m", "property": "refractive index and optical absorption", "method": {"name": "r²SCAN+rVV10 by independent particles, moved to HSE06's gap, without excitons, local fields, phonons or spin–orbit coupling", "program": "dft", "known_error": "In our tests on 54 crystals with direct gaps over 1.2 eV, it missed the refractive index measured below the gap by 3% on average, while Abbe numbers were about a quarter too high, and absorption near the edge was often only half the measured."}, "notes": ["The onsets share the error of HSE06's gap. In our tests on 150 semiconductors to which it gave 1 to 4 eV, HSE06 missed the measured gap by 0.3 eV on average, and was up to about 1 eV too narrow in ionic ones.", "Coordinates of k are in the reciprocal axes of the conventional cell.", "The remaining notes are on the crystal's structure and ground state.", "The gap in r²SCAN+rVV10 is typically 20 to 30% too narrow, by our tests.", "With spin–orbit coupling a gap in r²SCAN+rVV10 is usually too narrow, so it needn't be nearer the real one than the gap without."], "caution": "Some of these results are doubtful; see the notes after them.", "structure": {"cell": {"a": 4.466, "c": 21.977}, "sites": [["Ca", "3a", 0, 0, 0], ["Ac", "3a", 0, 0, 0.4792], ["P", "3a", 0, 0, 0.7401], ["Te", "3a", 0, 0, 0.2468]], "relaxed_in": "r²SCAN+rVV10", "starting_structure": "a calculated one from the Alexandria database"}, "values": {"refractive_index_at_long_wavelengths": 2.76, "electronic_permittivity": 7.63, "refractive_index_at_589_nm": 3.39, "refractive_index_at_589_nm_by_polarisation": {"across c": 3.44, "along c": 3.29}, "birefringence_at_long_wavelengths": 0.043, "birefringence_at_589_nm": 0.154, "abbe_number": null, "onset_of_direct_absorption_at_1_per_μm_eV": 2.14, "onset_above_band_gap_eV": 0.56, "onset_of_direct_absorption_at_10_per_μm_eV": 2.29, "direct_absorption_at_589_nm_per_μm": 0, "efficiency_of_an_ideal_solar_cell_0.5_μm_thick_by_direct_absorption_percent": 13.5}, "ground_state": {"method": "r²SCAN+rVV10", "program": "dft", "energy_above_hull_meV_per_atom": 49, "magnetic_order": "none"}, "notes_on_the_results": {"notes": ["Every transition is moved up by 0.39 eV, which makes the least direct gap 2.14 eV, as in HSE06. The band gap in HSE06 is 1.58 eV, and without phonons nothing is absorbed between the two.", "The transition across r²SCAN+rVV10's least direct gap, at the zone-boundary point k = (0, 0.5, 1), is allowed: its Kane energy 2|p|²/m is 1.18 eV, as a mean over polarisations (1.8 across c and 0.00 along c). Another strong transition lies only 0.10 eV higher, and isn't counted.", "The polarisations' onsets lie close together: their spread, from where one reaches 1 per μm to where all do, is 0.05 eV.", "Up to 9 eV, the mean ε₂, smoothed by 0.1 eV, has peaks of 7.7 at 3.2 eV and 11 at 5.6 eV.", "The mean index rises by 0.2826 from 656 to 486 nm, for an Abbe number of 8.5, which doesn't count, since the crystal absorbs at or near those wavelengths.", "Sunlight (AM1.5G) offers 26.2 mA/cm² above the band gap of 1.58 eV, of which a film 500 nm thick on a mirror, with no reflection at its front, absorbs 11.6 by direct transitions. With only the radiative loss of a perfect absorber with that gap, a film's efficiency would be 13.5%. With so indirect a gap a real film also absorbs with a phonon's help, as silicon does, and could be far more efficient.", "Spin–orbit coupling, which is left out, narrows the least direct gap by 0.11 eV, and may move the onsets by as much. The absorption at 589 nm could then be much stronger."]}, "run_times": {"this_property": ["HSE06 single point with band energies (4 atoms, 108 k-points, bands at 2 k-points): 25 s on 16 vCPUs (Intel Xeon).", "r²SCAN+rVV10 single point with independent-particle optics, 2 runs (4 atoms, 196 k-points): 29 s (1 k-point for the optics, 26 empty bands) and 8.4 min (40 empty bands, k·p interpolation between the k-points) on 4 vCPUs (Intel Xeon).", "Together these used 42 vCPU-minutes."]}}